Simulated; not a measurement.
{"formula": "CaMg14ZnO16", "space_group": "P4/mmm", "property": "Bader charges", "method": {"name": "r²SCAN, with Bader's analysis of the density", "program": "our DFT code", "known_error": "In our tests on over 100 crystals, our DFT code's and VASP's mean charges of an element differed by 0.01 e in the median, and by about 0.3 e at most, in perchlorates, where our DFT code's match a calculation with all the electrons."}, "notes": ["Sites are numbered by element in the order of the structure's list, and are given only where an element's atoms differ by 0.05 e or more.", "A Bader charge is not an oxidation state: in a salt it's usually smaller, and in an alloy it also counts how the atoms share the space.", "Our own script averages the atoms' charges, and gives any maximum of the density on a bond between two like atoms of a non-metal or metalloid to those atoms.", "The remaining notes are on the crystal's structure and ground state.", "The gap in r²SCAN is typically 20 to 30% too narrow, by our tests."], "structure": {"cell": {"a": 8.498, "c": 4.274}, "sites": [["Ca", "1a", 0, 0, 0], ["Mg", "2f", 0, 0.5, 0], ["Mg", "4j", 0.2535, 0.2535, 0], ["Mg", "4m", 0.256, 0, 0.5], ["Mg", "4o", 0.2509, 0.5, 0.5], ["Zn", "1c", 0.5, 0.5, 0], ["O", "1b", 0, 0, 0.5], ["O", "1d", 0.5, 0.5, 0.5], ["O", "2e", 0, 0.5, 0.5], ["O", "4k", 0.2505, 0.2505, 0.5], ["O", "4l", 0.2636, 0, 0], ["O", "4n", 0.2497, 0.5, 0]], "relaxed_in": "r²SCAN", "starting_structure": "a calculated one from the Materials Project"}, "values": {"mean_charges_e": {"Ca": 1.47, "Mg": 1.74, "Zn": 1.29, "O": -1.7}, "charges_of_unlike_sites_e": {"O1": -1.64, "O2": -1.61, "O3": -1.74, "O4": -1.75, "O5": -1.7, "O6": -1.67}, "mean_basin_volumes_Å3": {"Ca": 9.6, "Mg": 4.6, "Zn": 8.6, "O": 14.2}}, "ground_state": {"method": "r²SCAN", "program": "our DFT code", "energy_above_hull_meV_per_atom": 42, "magnetic_order": "none"}, "run_times": {"this_property": ["Our DFT code, r²SCAN single point with Bader charges (32 atoms, 108 k-points): 28 s on 4 vCPUs (AMD EPYC)."]}}